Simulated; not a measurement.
{"formula": "TiCuZn6", "space_group": "Amm2", "property": "Bader charges", "method": {"name": "r²SCAN, with Bader's analysis of the density", "program": "our DFT code", "known_error": "In our tests on over 100 crystals, our DFT code's and VASP's mean charges of an element differed by 0.01 e in the median, and by about 0.3 e at most, in perchlorates, where our DFT code's match a calculation with all the electrons."}, "notes": ["Sites are numbered by element in the order of the structure's list, and are given only where an element's atoms differ by 0.05 e or more.", "A Bader charge is not an oxidation state: in a salt it's usually smaller, and in an alloy it also counts how the atoms share the space.", "Our own script averages the atoms' charges, and gives any maximum of the density on a bond between two like atoms of a non-metal or metalloid to those atoms.", "Electrons between the atoms, as in an electride, count as an atom's unless the density has a maximum there."], "caution": "The crystal's structure or ground state is in some doubt; see the notes after the results.", "structure": {"cell": {"a": 4.128, "b": 6.145, "c": 8.907}, "sites": [["Ti", "2a", 0, 0, 0], ["Cu", "2b", 0.5, 0, 0.2454], ["Zn", "2a", 0, 0, 0.4378], ["Zn", "2b", 0.5, 0, 0.8047], ["Zn", "4d", 0, 0.2163, 0.7226], ["Zn", "4e", 0.5, 0.216, 0.5267]], "relaxed_in": "r²SCAN", "starting_structure": "a calculated one from the Alexandria database"}, "values": {"mean_charges_e": {"Ti": 1.23, "Cu": -0.14, "Zn": -0.18}, "charges_of_unlike_sites_e": {"Zn1": -0.06, "Zn2": -0.22, "Zn3": -0.21, "Zn4": -0.2}, "mean_basin_volumes_Å3": {"Ti": 11.1, "Cu": 14.1, "Zn": 14.6}}, "ground_state": {"method": "r²SCAN", "program": "our DFT code", "energy_above_hull_meV_per_atom": 72, "magnetic_order": "antiferromagnetic"}, "notes_on_the_results": {"notes": ["The remaining notes are on the crystal's structure and ground state.", "Only some starts reach its moments, and DFT often gives such a metal moments that the real one lacks, so this one's may not be real."]}, "run_times": {"this_property": ["Our DFT code, r²SCAN single point with Bader charges (16 atoms, 384 k-points, spin-polarised): 98 s on 16 vCPUs (Intel Xeon)."]}}